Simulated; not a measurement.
{"fragment": "Cl", "formula": "Cl", "covered_by": "Cl*, 4 in the cell, or 3.7 a nm²", "face": "Rh(211)", "about": "Part of a network of reactions for the thermal atomic layer deposition of Rh on itself. The slab was cut from the crystal at rev-vdW-DF2's lattice (a = 3.811 Å), and is 8.4 Å thick, with its lowest 50% of atoms held. It has (111) terraces three atoms wide, between (100) steps. In rev-vdW-DF2's tests of this slab with Cl, CO and an adatom, a finer k-mesh than the energies' moved an energy of adsorption by up to 0.02 eV (1.3%), a wider cell (where the site was the same) by 0.006 eV (0.4%), and more held layers by 0.03 eV (1.7%), where the percentages are of those energies' mean size. The clean slab has no moment in rev-vdW-DF2, but r²SCAN+rVV10 has a magnetic state that is 2 meV an atom lower, which isn't used.", "method": "Plane-wave PAW DFT in our DFT code. rev-vdW-DF2 made the structures and vibrations, from starts that learned potentials proposed, and r²SCAN+rVV10, optB88-vdW and RPBE are single points on those structures. optB88-vdW is close kin to rev-vdW-DF2, so their agreement shows little. RPBE has no dispersion, so it binds large fragments too weakly, to the slab and to each other. A star marks what is adsorbed. Energies are electronic, with no zero-point energy unless they say so. PET-MAD ran with D3 dispersion. The slab is Rh72, with its lowest 36 atoms held, in a cell of 1.07 nm² by 22.5 Å, with a dipole correction. Its k-mesh is 2×2 shifted for structures and 3×3 for energies, which are extrapolated from a Gaussian smearing of 0.2 eV. Each energy had a search for lower electronic states. rev-vdW-DF2's also tested for a magnet, and the other methods have spin only where it found one. In a bond or a structure the slab's atoms are marked (s) and the layer's (l), and z is from the slab's highest atom under the layer alone. Atoms count as bonded within 1.22 times the sum of their covalent radii plus 0.1 Å, and hollows of different stacking aren't told apart. Wavenumbers are with the slab held still, so by the reduced mass the stretch of a bond to one of its atoms is too low, by up to about half where that atom is much the lighter. The layer is held still too, so the stretch of a heavy atom's bond to one of its light atoms can be several times too low. The layer's copies are spectators, and whatever the equation names is added to them. Every structure has that same count, which stay whole on the slab but are arranged anew, and its energy is taken against the layer alone, as its own search arranged it, which needn't be the lowest way. What is added can squeeze the spectators into the rest of a small cell, which can cost more than on a wide face at this coverage. Only a metal atom that is added, bare or in a complex, may bond to spectators, and not if one of its ligands is their like. Any other bond to one counts as another species, and so as another step. Whether such a layer would form, or last at a process's temperature, isn't tested here.", "the_layer_alone_in_rev-vdW-DF2": {"copies_by_their_bonds": {"Cl to 2 Rh": 3, "Cl to 3 Rh": 1}}, "known_errors": ["Against 9 binding energies of H, O and small molecules on Ru, Rh and Ir, derived from measurements, the mean absolute error was 0.33 eV (29% of the mean size) in rev-vdW-DF2, 0.49 (43%) in r²SCAN+rVV10, 0.33 (29%) in optB88-vdW and 0.29 (25%) in RPBE. In rev-vdW-DF2, all of them were too strong. RPBE's error is mostly that of NH₃ and two alkanes, which it binds too weakly or not at all. In rev-vdW-DF2, 7 differences between them of over 0.2 eV (0.61 on average) were 25% off, and 100% had the right sign. So rev-vdW-DF2 missed our pass mark (0.2 eV and 25%, with differences under 50% off and 85% right in sign). Trends between faces are barely tested. No measured case had a halogen, a precursor or a large ligand, or was on Mo or a compound.", "That check is of clean faces. Among spectators only two values were checked, water's binding among O on Ru and CO's barrier to burning among O on Rh (with 0.44 of a layer, against the measured 0.5), and the mean absolute error was 0.18 eV (20% of the mean size) in rev-vdW-DF2, 0.33 (37%) in r²SCAN+rVV10, 0.18 (21%) in optB88-vdW and 0.27 (30%) in RPBE. These are too few for a pass.", "A lower arrangement may exist. A fragment that is no step's reactant has seldom had such a start.", "Of 161 random states and tops on covered faces, a search twice as long from another seed found one lower by over 0.1 eV for 29 (18%), by 1.12 eV at most, and only a higher one for 25. It found one for 1 of the 2 that had none.", "In 14 random cases with no spin in the narrower cells, VASP's r²SCAN+rVV10 gave the saddles' heights over their two ends within 0.008 eV of this program's on average (1.0% of their mean size), and 0.04 eV at worst."], "search": "The learned potential PET-MAD relaxed 68 starts, and then 32 changes to the lowest. Some were set aside, as it bonded to a spectator (2 starts). Another learned potential relaxed the lowest again. DFT relaxed 5 of the proposed structures.", "reaction": "Cl(g) → Cl*", "its_energy_eV": {"covered": {"rev-vdW-DF2": -3.35, "r²SCAN+rVV10": -3.51, "optB88-vdW": -3.31, "RPBE": -2.65, "range": "0.86 eV, 27% of their mean size (0.20 eV without RPBE)", "signs": "agree"}, "clean": {"rev-vdW-DF2": -3.88, "r²SCAN+rVV10": -4.05, "optB88-vdW": -3.84, "RPBE": -3.4}}, "rise_from_the_clean_face_eV": {"rev-vdW-DF2": 0.53, "r²SCAN+rVV10": 0.53, "optB88-vdW": 0.53, "RPBE": 0.75, "range": "0.22 eV, 38% of their mean size (0.00 eV without RPBE)", "signs": "agree"}, "in_rev-vdW-DF2": {"bonded": "Cl to 2 Rh", "bonded_on_the_clean_face": "Cl to 2 Rh", "bonds_to_the_slab_Å": {"Cl1–Rh(s)": [2.33, 2.38]}, "bader_charge_e": -0.38, "work_function_eV": {"the_layer_alone": 5.69, "with_it": 5.69}, "wavenumbers_cm-1": "73 168 261", "to_the_nearest_spectators_Å": ["Cl1–Cl(l) 3.53", "Cl1–Cl(l) 5.12", "Cl1–Cl(l) 5.42"], "structure_Å": "Cl1 0.00 0.00 1.69; Rh(s) -1.56 0.15 -0.02; Rh(s) 0.60 -1.57 0.00; Cl(l) -0.87 -3.39 1.21; Cl(l) -5.10 -0.03 1.21; Cl(l) -4.25 3.36 1.71"}, "run_times": ["a search for a fragment's layers with the learned potential PET-MAD (90 atoms): 3,252 s on 16 vCPUs (AMD EPYC).", "anneals by molecular dynamics, and relaxations with a learned potential, and not DFT (76 atoms): 78 s on one shared H100.", "relaxations with a learned potential, and not DFT, 2 runs (76 to 77 atoms): 1 s each on one shared H100.", "rev-vdW-DF2 relaxation of a slab in our DFT code, 9 runs (76 to 77 atoms): 49 to 148 s each on 16 vCPUs (AMD EPYC, Intel Xeon).", "rev-vdW-DF2 single point on a slab in our DFT code, with a search for lower electronic states, 5 runs (76 to 77 atoms): 22 to 505 s each on 16 vCPUs (AMD EPYC).", "a search for a fragment's poses with the learned potential PET-MAD (73 atoms): 48 s on 16 vCPUs (AMD EPYC).", "a search for a fragment's poses among spectators with the learned potential PET-MAD (77 atoms): 209 s on 16 vCPUs (Intel Xeon).", "r²SCAN+rVV10 single point on a slab in our DFT code, with a search for lower electronic states, 2 runs (76 to 77 atoms): 182 to 301 s each on 16 vCPUs (Intel Xeon).", "optB88-vdW single point on a slab in our DFT code, with a search for lower electronic states, 2 runs (76 to 77 atoms): 58 to 75 s each on 16 vCPUs (AMD EPYC, Intel Xeon).", "RPBE single point on a slab in our DFT code, with a search for lower electronic states, 2 runs (76 to 77 atoms): 60 to 65 s each on 16 vCPUs (AMD EPYC, Intel Xeon).", "rev-vdW-DF2 force constants of an adsorbate by finite differences in our DFT code (77 atoms): 97 s on 16 vCPUs (AMD EPYC)."]}